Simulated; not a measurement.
{"material": "amorphous SiO₂/largely crystalline HfO₂ with an oxide layer of 50% Ag and 50% Tl", "family": "dipole layers between amorphous silica and largely crystalline hafnia", "design": {"dopant": "Ag", "codopant": "Tl", "share": 50}, "added_cations_1e14_per_cm2": {"Ag": 3.63, "Tl": 3.63}, "method": "Learned potentials made this structure. NEP89 quenched the two films, and PET-MAD relaxed them, and then, with every mass set to 25 u, melted the middle of the stack at 5000 K, held it at 3200 K for 4.5 ps, cooled it to 1400 K in 9 ps and then to 100 K, and relaxed it. r²SCAN at 500 eV (PAW, Γ point, dipole correction) then relaxed it for up to 12 steps, towards 0.12 eV/Å. Atoms tagged 0 stayed where the potentials put them, and those tagged 2 moved as one body. The undoped stacks' and crystalline oxides' values were calculated beforehand in the DFT code, with the same PAW files. A threshold shift is the vacuum step of a blank, which is the same stack with a layer of HfO₂, less this stack's.", "check_against_measurements": "This method missed its check: for six elements, differences between mean shifts were 0.32 V off, where 0.25 was allowed and predicting no change gives 0.44. That supports a large change's direction, and not its size. The other quantities are unchecked. No measured shift was compared for Ag. No measured shift was compared for Tl.", "limits": "There is no silicon channel, gate metal or fixed charge, and the layer was put at the interface by hand. The potentials have no explicit long-range electrostatics. PET-MAD's energies favour large dipoles more than r²SCAN's do, so it probably exaggerates differences between layers. The slab's free faces can set its gap. The melt's height is fixed by an assumed volume for each oxide, which the added thickness mostly repeats.", "note": "This is one small glass. Its step scatters from glass to glass by 0.6 to 1.2 V, depending on the layer, so only the mean of many is a prediction. A state's shares are as the DFT code divides it among the atoms, and another division would give other shares.", "zero_of_the_shifts": "The blank only adds HfO₂ to HfO₂, which should shift nothing, yet its vacuum step lies 0.26 ± 0.05 V from that of the stack with no layer, for an unknown cause. So the zero of these shifts is unsure by about that much, and those from the blank were mostly more negative than the measured ones.", "threshold_shift_of_all_cells_V": {"mean": -0.949, "standard_error": 0.081, "cells": 123, "mean_from_the_stack_with_no_layer": -0.672}, "r2SCAN": {"vacuum_step_hafnia_less_silica_eV": -0.021, "slab_gap_eV": 2.827, "highest_filled_state_shares": {"O": 0.44, "Si": 0.01, "Hf": 0.03, "Tl": 0.08, "Ag": 0.45}, "lowest_empty_state_shares": {"O": 0.33, "Si": 0.02, "Hf": 0.03, "Tl": 0.27, "Ag": 0.34}, "threshold_shift_V": -0.433, "largest_force_left_eV_per_angstrom": 0.076, "dopants": {"Ag": {"effective_coordination_number": 3.03, "oxygen_bond_angstrom": 2.315, "share_of_its_oxygens_on_Si": 0.62, "share_of_its_oxygens_on_Hf": 0.54}, "Tl": {"effective_coordination_number": 3.12, "oxygen_bond_angstrom": 2.553, "share_of_its_oxygens_on_Si": 0.46, "share_of_its_oxygens_on_Hf": 0.62}}, "Si_O_Si_bridges": 42, "oxygens_on_one_Si": 12, "O_O_bonds": 0}, "structure_from_the_learned_potentials": {"cell_angstrom": [10.5, 10.5, 29.0], "elements": "O O Si Si Si O O O Si O O Si O O Si O Si O Si Si O O O O O Si O Si O O O O Si O Si Si O O Si O O O O Si O O O O O O Si O O Si O O O O O O Si O Si O Si Si O O O Si Si O O O O O O O Hf O O Hf O Hf O Hf Hf O Hf O Hf Hf O O Hf O O O Hf O O O O O O Hf O O Hf O O Hf O O Hf O Hf O Hf O Hf Hf Hf O Hf O Hf O O O Hf O O O O O O O O O Hf O O Hf O Tl Ag Ag Ag O Tl Tl Tl Ag O O", "tags": "111000111001100110111010000111100000001000100111101011110011111010111000221111211121221112211211222122211221112111112111122122111212121122111112111111111111", "positions_angstrom": [[4.22, 9.171, 10.508], [8.608, 1.309, 11.16], [1.18, 6.588, 11.05], [5.177, 0.056, 7.024], [10.236, 8.836, 7.41], [8.065, 0.122, 8.723], [1.501, 0.15, 10.755], [2.562, 7.338, 11.452], [8.836, 1.318, 18.755], [1.141, 4.42, 7.803], [4.697, 5.555, 5.843], [0.984, 3.456, 11.688], [4.95, 4.095, 13.709], [2.021, 5.082, 5.438], [1.091, 3.98, 6.237], [1.166, 5.117, 11.703], [6.3, 7.206, 13.247], [6.965, 6.523, 6.987], [7.854, 0.154, 10.33], [4.781, 5.056, 9.637], [1.116, 6.429, 9.446], [5.476, 10.496, 8.587], [8.443, 7.025, 9.389], [4.266, 1.364, 6.625], [8.49, 2.088, 6.994], [3.159, 6.142, 5.969], [2.283, 10.496, 5.653], [4.871, 0.07, 10.058], [1.713, 2.779, 12.926], [1.475, 2.747, 10.272], [4.808, 6.653, 10.022], [9.384, 10.019, 6.614], [2.674, 8.983, 6.167], [4.204, 9.258, 6.744], [2.622, 1.268, 6.637], [8.585, 3.684, 6.65], [8.774, 4.814, 7.831], [2.877, 6.382, 7.556], [2.133, 1.283, 9.85], [6.706, 0.15, 6.418], [2.934, 7.616, 5.285], [1.292, 8.655, 6.998], [8.905, 1.863, 13.811], [8.154, 0.487, 7.145], [1.854, 2.555, 6.058], [8.442, 9.243, 10.847], [3.205, 4.698, 9.482], [7.401, 8.335, 13.107], [5.308, 4.258, 10.957], [9.471, 7.399, 7.217], [5.133, 3.795, 15.38], [7.084, 4.106, 6.059], [7.184, 3.197, 12.39], [8.631, 2.454, 12.326], [6.286, 0.305, 10.868], [4.881, 7.627, 12.509], [10.009, 3.853, 5.804], [5.543, 4.683, 8.207], [10.107, 1.838, 19.767], [10.372, 7.562, 11.247], [9.399, 8.206, 10.056], [6.724, 5.762, 12.594], [4.116, 7.674, 11.085], [2.164, 1.002, 8.197], [6.008, 4.312, 12.443], [2.068, 5.464, 8.619], [9.838, 3.418, 11.863], [3.8, 1.275, 10.246], [4.144, 0.329, 17.368], [8.352, 6.4, 7.849], [6.032, 5.204, 6.733], [10.206, 9.215, 8.99], [9.419, 3.332, 22.07], [1.913, 10.192, 21.452], [5.071, 7.051, 18.037], [7.83, 4.304, 20.007], [5.884, 6.956, 14.78], [1.236, 6.344, 14.957], [3.356, 8.593, 21.9], [8.096, 5.313, 16.529], [10.354, 5.179, 20.068], [6.229, 7.601, 19.723], [9.998, 8.676, 23.715], [6.029, 3.581, 20.813], [1.944, 1.598, 23.376], [3.125, 1.556, 21.714], [6.609, 6.618, 16.621], [5.011, 5.702, 20.512], [3.984, 2.086, 18.289], [4.173, 3.374, 21.866], [8.73, 1.413, 21.866], [8.962, 8.405, 18.127], [3.018, 8.148, 19.965], [6.854, 4.748, 22.611], [6.058, 0.043, 20.773], [2.511, 5.116, 19.891], [9.81, 7.026, 21.829], [7.256, 7.739, 23.641], [5.981, 6.612, 22.69], [10.465, 3.775, 17.87], [9.924, 10.167, 21.575], [1.549, 3.548, 21.577], [2.025, 8.644, 23.53], [4.875, 1.61, 20.097], [2.374, 6.741, 17.922], [0.67, 6.919, 23.29], [1.767, 6.808, 21.592], [1.851, 9.802, 18.233], [4.004, 5.289, 18.464], [2.681, 3.62, 17.995], [1.936, 5.023, 23.599], [3.631, 8.933, 18.066], [2.293, 1.686, 19.712], [6.691, 3.372, 15.371], [8.96, 4.995, 18.348], [5.321, 9.419, 19.189], [8.764, 5.236, 21.831], [7.663, 1.142, 19.821], [1.129, 3.502, 19.429], [10.249, 6.69, 17.91], [1.145, 6.828, 19.602], [3.067, 5.169, 21.891], [0.556, 3.381, 23.271], [7.434, 8.402, 16.802], [8.426, 8.536, 22.236], [9.94, 1.416, 23.558], [0.732, 10.393, 19.69], [7.698, 6.684, 18.62], [5.217, 3.696, 18.771], [7.423, 10.329, 22.234], [1.246, 7.609, 16.398], [9.96, 5.206, 23.611], [8.395, 2.091, 17.428], [5.44, 8.384, 21.453], [7.445, 6.827, 21.277], [10.124, 8.748, 16.336], [3.986, 6.759, 22.952], [4.352, 0.017, 22.138], [9.54, 10.419, 18.346], [0.068, 8.489, 19.663], [7.799, 1.822, 15.511], [6.828, 2.156, 21.889], [4.876, 5.092, 16.37], [0.732, 10.266, 23.164], [7.758, 8.945, 19.957], [9.461, 5.725, 14.132], [6.05, 10.288, 13.145], [3.482, 6.689, 14.574], [3.193, 1.119, 12.757], [4.232, 2.615, 16.021], [1.533, 3.63, 15.413], [0.416, 10.138, 12.74], [4.144, 0.32, 15.15], [8.763, 8.732, 14.684], [3.024, 8.566, 16.121], [6.588, 0.422, 15.236]]}, "structure_after_r2SCAN": {"cell_angstrom": [10.5, 10.5, 29.0], "elements": "O O Si Si Si O O O Si O O Si O O Si O Si O Si Si O O O O O Si O Si O O O O Si O Si Si O O Si O O O O Si O O O O O O Si O O Si O O O O O O Si O Si O Si Si O O O Si Si O O O O O O O Hf O O Hf O Hf O Hf Hf O Hf O Hf Hf O O Hf O O O Hf O O O O O O Hf O O Hf O O Hf O O Hf O Hf O Hf O Hf Hf Hf O Hf O Hf O O O Hf O O O O O O O O O Hf O O Hf O Tl Ag Ag Ag O Tl Tl Tl Ag O O", "tags": "111000111001100110111010000111100000001000100111101011110011111010111000221111211121221112211211222122211221112111112111122122111212121122111112111111111111", "positions_angstrom": [[4.288, 9.176, 10.529], [8.706, 1.309, 11.071], [1.198, 6.614, 11.018], [5.177, 0.056, 7.024], [10.236, 8.836, 7.41], [8.065, 0.122, 8.723], [1.483, 0.15, 10.708], [2.575, 7.38, 11.392], [9.07, 1.169, 18.574], [1.141, 4.42, 7.803], [4.697, 5.555, 5.843], [1.032, 3.481, 11.606], [5.044, 3.966, 13.595], [2.021, 5.082, 5.438], [1.091, 3.98, 6.237], [1.246, 5.135, 11.653], [6.358, 7.138, 13.151], [6.965, 6.523, 6.987], [7.885, 0.16, 10.319], [4.78, 5.051, 9.624], [1.109, 6.442, 9.417], [5.476, 10.496, 8.587], [8.441, 7.024, 9.386], [4.266, 1.364, 6.625], [8.49, 2.088, 6.994], [3.159, 6.142, 5.969], [2.283, 10.496, 5.653], [4.9, 0.086, 10.068], [1.738, 2.761, 12.83], [1.514, 2.761, 10.202], [4.814, 6.647, 9.991], [9.384, 10.019, 6.614], [2.674, 8.983, 6.167], [4.204, 9.258, 6.744], [2.622, 1.268, 6.637], [8.585, 3.684, 6.65], [8.774, 4.814, 7.831], [2.877, 6.382, 7.556], [2.148, 1.28, 9.839], [6.706, 0.15, 6.418], [2.934, 7.616, 5.285], [1.292, 8.655, 6.998], [9.098, 1.861, 13.667], [8.154, 0.487, 7.145], [1.854, 2.555, 6.058], [8.432, 9.24, 10.832], [3.203, 4.703, 9.477], [7.429, 8.289, 13.003], [5.326, 4.2, 10.889], [9.471, 7.399, 7.217], [5.29, 3.612, 15.245], [7.084, 4.106, 6.059], [7.271, 3.154, 12.266], [8.736, 2.466, 12.211], [6.323, 0.355, 10.853], [4.904, 7.551, 12.484], [10.009, 3.853, 5.804], [5.543, 4.683, 8.207], [10.334, 1.68, 19.58], [10.378, 7.56, 11.236], [9.398, 8.207, 10.059], [6.777, 5.711, 12.456], [4.143, 7.67, 11.069], [2.164, 1.002, 8.197], [6.088, 4.25, 12.336], [2.068, 5.464, 8.619], [9.889, 3.479, 11.724], [3.811, 1.274, 10.254], [4.336, 0.132, 17.193], [8.352, 6.4, 7.849], [6.032, 5.204, 6.733], [10.206, 9.215, 8.99], [9.653, 3.155, 21.866], [2.148, 10.016, 21.247], [5.295, 6.878, 17.854], [8.063, 4.119, 19.802], [6.01, 6.804, 14.682], [1.397, 6.205, 14.792], [3.59, 8.416, 21.696], [8.335, 5.123, 16.334], [10.572, 5.012, 19.866], [6.459, 7.424, 19.531], [10.232, 8.5, 23.511], [6.264, 3.396, 20.621], [2.178, 1.421, 23.172], [3.359, 1.379, 21.509], [6.835, 6.426, 16.463], [5.244, 5.53, 20.318], [4.213, 1.905, 18.089], [4.407, 3.198, 21.662], [8.965, 1.237, 21.662], [9.191, 8.242, 17.939], [3.255, 7.962, 19.769], [7.089, 4.572, 22.407], [6.288, -0.134, 20.574], [2.724, 4.953, 19.691], [10.044, 6.85, 21.625], [7.491, 7.562, 23.437], [6.215, 6.436, 22.486], [10.733, 3.637, 17.668], [10.158, 9.991, 21.371], [1.783, 3.372, 21.373], [2.259, 8.467, 23.326], [5.104, 1.428, 19.897], [2.605, 6.579, 17.721], [0.904, 6.742, 23.086], [2.002, 6.631, 21.387], [2.055, 9.562, 18.035], [4.231, 5.112, 18.291], [2.917, 3.444, 17.818], [2.171, 4.847, 23.395], [3.868, 8.727, 17.888], [2.512, 1.492, 19.503], [6.852, 3.239, 15.191], [9.184, 4.808, 18.156], [5.55, 9.242, 18.988], [8.998, 5.059, 21.627], [7.89, 0.957, 19.621], [1.37, 3.324, 19.238], [10.476, 6.538, 17.705], [1.362, 6.658, 19.403], [3.302, 4.992, 21.687], [0.79, 3.204, 23.067], [7.665, 8.193, 16.607], [8.661, 8.359, 22.032], [10.174, 1.239, 23.354], [0.961, 10.219, 19.491], [7.932, 6.495, 18.433], [5.45, 3.521, 18.578], [7.658, 10.152, 22.03], [1.462, 7.484, 16.222], [10.194, 5.03, 23.407], [8.638, 2.036, 17.3], [5.675, 8.207, 21.249], [7.677, 6.657, 21.073], [10.332, 8.6, 16.128], [4.22, 6.583, 22.747], [4.586, -0.16, 21.934], [9.761, 10.272, 18.131], [0.286, 8.319, 19.476], [8.038, 1.758, 15.386], [7.067, 1.977, 21.689], [5.048, 4.911, 16.223], [0.966, 10.089, 22.96], [7.988, 8.772, 19.741], [9.577, 5.779, 13.964], [6.252, 10.32, 13.104], [3.631, 6.274, 14.485], [3.394, 1.322, 12.778], [4.433, 2.415, 15.887], [1.649, 3.576, 15.359], [0.616, 10.224, 12.782], [4.246, 0.026, 14.989], [8.887, 8.678, 14.52], [3.268, 8.405, 15.908], [6.93, 0.284, 15.18]]}, "run_times": ["melt and quench of 2 cells with the learned potential PET-MAD, 64 runs (156 atoms): 1,989 to 6,281 s each on 4 vCPUs (AMD EPYC, Intel Xeon).", "r²SCAN relaxation, 124 runs (156 atoms): 122 to 889 s each on 16 vCPUs (AMD EPYC, Intel Xeon).", "HSE06 single point, 4 runs (156 atoms): 450 to 810 s each on 16 vCPUs (AMD EPYC, Intel Xeon)."]}